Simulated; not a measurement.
{"formula": "AgMoBr6", "space_group": "R-3", "property": "relaxed structure and formation energy", "method": {"name": "r²SCAN+U+rVV10 (U = 2.7 eV on Mo)", "program": "dft", "known_error": "On oxides and halides with a U in our tests, it missed measured formation enthalpies by 0.03 eV per atom and volumes by 2% on average. Its competing phases and elements may have used any of our builds. Put on one zero, their energies agreed within 0.13 meV per atom in nine of ten, but about one magnetic run in fifty ended in another state."}, "notes": ["A learned potential took the relaxation's first steps, and DFT finished it. No distortion of lower symmetry was looked for, except any that an order of spins or orbitals brings, so the crystal may be unstable against one.", "The hull is built from a list of measured and predicted phases of these elements, in the same method. Most of those were relaxed by a learned potential and then loosely by DFT, which in a few left the potential's cell as it was.", "The energies of the metals with a U, and of O₂, F₂ and Cl₂, each have a shift that is fitted to measured formation enthalpies.", "The states at the Fermi level are averaged over about 0.1 eV.", "The formation energy is relative to fcc Ag, Mo's fitted energy and solid Br₂.", "Our list of phases has no other structure of this formula, so none was compared.", "r²SCAN+U+rVV10 can choose the wrong magnetic order, or give one to a crystal that really has none."], "caution": "Some of these results are doubtful; see the notes after them.", "structure": {"cell": {"a": 6.447, "c": 17.807}, "sites": [["Ag", "3a", 0, 0, 0], ["Mo", "3b", 0, 0, 0.5], ["Br", "18f", -0.0047, 0.3504, 0.0853]], "relaxed_in": "r²SCAN+U+rVV10 (U = 2.7 eV on Mo)", "before_relaxation": {"source": "a calculated one from the Alexandria database", "space_group": "R-3", "cell": {"a": 6.665, "c": 18.123}, "sites": [["Ag", "3a", 0, 0, 0], ["Mo", "3b", 0, 0, 0.5], ["Br", "18f", 0.0149, 0.3646, 0.0873]]}}, "values": {"formation_energy_eV_per_atom": -0.474, "energy_above_hull_meV_per_atom": 89, "band_gap_eV": 0.0, "states_at_fermi_level_per_eV_per_atom": 0.62, "unenhanced_sommerfeld_coefficient_mJ_per_K2_per_mol_of_atoms": 1.46, "density_g_per_cm3": 5.31, "volume_Å3_per_atom": 26.7, "magnetic_order": "ferromagnetic", "kind_of_order_is_decided_in_this_method": true, "net_moment_μB_per_formula_unit": 1.0, "dimensions_of_bonding": 3, "is_polar": false, "nearest_neighbours_Å": {"Mo–Br": 2.56, "Ag–Br": 2.74}, "neighbours": {"Ag": "6 Br at 2.74 Å [AgBr₆ octahedron]", "Mo": "6 Br at 2.56 Å [MoBr₆ octahedron]", "Br": "1 Mo at 2.56 Å and 1 Ag at 2.74 Å (Mo–Br–Ag 128°)"}, "lowest_mixture_of_other_formulas": [{"formula": "MoBr3", "space_group": "R-3", "share_of_atoms": 0.5, "formation_energy_eV_per_atom": -0.895, "structure_is_by_analogy": true}, {"formula": "Ag3Br4", "space_group": "C2/m", "share_of_atoms": 0.292, "formation_energy_eV_per_atom": -0.397, "structure_is_by_analogy": true}, {"formula": "Br2", "share_of_atoms": 0.208}], "energy_above_that_mixture_meV_per_atom": 89}, "notes_on_the_results": {"notes": ["Through its 6 Br, Ag shares corners with 6 Mo. Through its 6 Br, Mo shares corners with 6 Ag.", "Occupations of the d shells' natural orbitals, out of 1 for each spin, with U = 2.7 eV on Mo: Mo, majority 0.90, 0.87 × 2, 0.45 × 2 and minority 0.35 × 2, 0.13 × 3.", "The electrons with a U may settle in several states, and this is the lowest that a search found in this cell.", "The crystal comes out as a metal with its U, which suits insulators: a U favours moments, and an order of charges or orbitals that would open a gap can be missed."]}, "run_times": {"relaxation_and_ground_state": ["The learned potential PET-MAD, first guess at the structure, which DFT may not use (8 atoms): 11 s on 4 vCPUs (AMD EPYC).", "r²SCAN+U+rVV10 single point, 13 runs (8 atoms, spin-polarised): from 11 s (3×3×3 k-mesh, light settings) to 38 s (50 k-points) on 4 vCPUs (Intel Xeon), summing to 4.9 min.", "r²SCAN+U+rVV10 single point, 14 runs (spin-polarised): from 6 s (16 atoms, 24 k-points) to 88 s (16 atoms, 210 k-points) on 16 vCPUs, summing to 5.7 min.", "r²SCAN+U+rVV10 search for the lowest filling of the orbitals, 3 runs (spin-polarised, light settings): from 19 s (8 atoms, 16 k-points) to 4.2 min (16 atoms, 8 k-points) on 4 vCPUs (Intel Xeon), summing to 6.4 min.", "r²SCAN+U+rVV10 relaxation, 4 runs (spin-polarised): from 15 s (8 atoms, 6×6×6 k-mesh, 7 steps) to 2.0 min (16 atoms, 96 k-points, 13 steps) on 16 vCPUs (Intel Xeon), summing to 3.7 min.", "r²SCAN+U+rVV10 single point (8 atoms, 5×5×5 k-mesh, light settings): 20 s on 4 vCPUs (Intel Xeon).", "r²SCAN+U+rVV10 single point with band energies, 2 runs (8 atoms, 432 k-points, spin-polarised): 14 s (bands at 172 k-points) and 16 s (bands at 23 k-points) on 16 vCPUs (Intel Xeon).", "Together these used 3.4 vCPU-hours."]}}